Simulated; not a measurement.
{"formula": "GaAlTe3", "space_group": "Cc", "property": "point defect", "of": {"defect": "Mg on Ga's site"}, "method": {"name": "r²SCAN+rVV10 supercell at one k-point, searched from several starting structures in PBEsol, corrected for its size, and set against HSE06's band edges", "program": "VASP 6.6.1, with our DFT code for the band edges and the permittivity, and pydefect 0.10.1 for the correction", "known_error": "Twenty-four acceptors' levels were 0.26 eV from measured ones on average, and mostly too deep; formation energies were 0.5 eV off for Schottky and Frenkel pairs, nearly all in halides, and a like calculation of neutral oxygen vacancies was 0.8 eV off."}, "notes": ["Charges from +1 to −1 were calculated, in a supercell of 50 atoms whose images lie 11.7 Å apart. There, at one mean-value k-point, away from Γ, VASP relaxed eight defect structures with PBEsol, and then, with r²SCAN+rVV10, the best at each charge that the defect held. A relaxation stops, often at its first step in the second functional, once it is predicted to gain under 4 meV more in the first or 8 meV in the second, and that gain is counted. One that runs out of steps may have up to 50 meV left. The size correction (after Kumagai and Oba) uses a static permittivity of 10.7 to 13.4 by axis.", "Only the nearest neighbours are listed, so longer bonds may be left out.", "The remaining notes are on the crystal's structure and ground state.", "Without spin–orbit coupling, a narrow gap in r²SCAN+rVV10 of a compound of Sb, Te, Hg or Tl can be too wide as well as too narrow.", "With spin–orbit coupling a gap in r²SCAN+rVV10 is usually too narrow, so it needn't be nearer the real one than the gap without."], "structure": {"cell": {"a": 7.243, "b": 12.686, "c": 7.218, "beta": 108.55}, "sites": [["Ga", "4a", 0, 0.2505, 0], ["Al", "4a", 0.0284, 0.0866, 0.5042], ["Te", "4a", 0.3623, 0.4225, 0.6183], ["Te", "4a", 0.3894, 0.2375, 0.1119], ["Te", "4a", 0.3994, 0.083, 0.6456]], "relaxed_in": "r²SCAN+rVV10", "starting_structure": "a calculated one, made by putting other elements into a structure from the Materials Project or the Crystallography Open Database and relaxing it with the learned potential PET-OMat"}, "values": {"host_band_gap_eV": 1.4, "stable_charges": [0, -1], "transition_levels": [{"charges": "0/-1", "above_valence_band_eV": 0.04, "below_conduction_band_eV": 1.36, "kind": "shallow acceptor"}], "formation_energy_with_fermi_level_at_valence_band_top_eV": {"0": 1.01, "-1": 1.06}, "formation_energy_with_fermi_level_in_mid_gap_eV": 0.36, "growth_for_these_energies": {"favours_the_defect": "most", "chemical_potentials_from_elements_at_0_K_eV": {"Mg": -2.14, "Ga": -0.88}, "in_equilibrium_with": ["solid Al₂Te₃ from the Materials Project", "solid Ga₂Te₃ from the Materials Project", "solid Ga₂Te₅ from the Materials Project", "solid MgAl₂Te₄ (structure by analogy)"]}}, "ground_state": {"method": "r²SCAN+rVV10", "program": "our DFT code", "energy_above_hull_meV_per_atom": 2, "magnetic_order": "none"}, "notes_on_the_results": {"notes": ["Aligned by the mean electrostatic potential, HSE06's valence-band top lies 0.23 eV below r²SCAN+rVV10's, and its conduction-band bottom 0.19 eV above r²SCAN+rVV10's, whose gap is 0.98 eV with the supercell's settings. These values leave out spin–orbit coupling, which narrows the ground state's gap by 0.15 eV. Unless it is said below, a deep level stays put while those edges move, so its depth changes by that edge's shift.", "The level (0/−1) is shallow: no deeper state of its hole was found by a search that began in PBEsol, and a hydrogen-like model with a calculated band mass of 0.42 free-electron masses binds it by roughly 0.043 eV.", "At a charge of −1, it has 4 Te at 2.69 to 2.80 Å, where Ga had 4 Te at 2.57 to 2.68 Å.", "These energies put the crystal 2 meV per atom above its competing phases of other formulas, which is within the functional's error, so it is taken as level with them, which narrows the chemical potentials' range or fixes them.", "With the Fermi level less than 0.34 eV below the conduction-band bottom its energy is below zero, so it would form until it had pushed the Fermi level back."]}, "run_times": {"this_property": ["Our DFT code, r²SCAN single point, 2 runs (10 atoms): 13 s (36 k-points) and 28 s (5×5×5 k-mesh) on 4 vCPUs.", "Our DFT code, r²SCAN single point with band energies (10 atoms, 36 k-points, bands at 79 k-points): 13 s on 16 vCPUs (AMD EPYC).", "Our DFT code, r²SCAN single point with band energies, 3 runs (10 atoms, 36 k-points): from 18 s (bands at 10 k-points) to 29 s (bands at 45 k-points) on 4 vCPUs (AMD EPYC), summing to 69 s.", "Our DFT code, HSE06 single point with band energies (10 atoms, 60 k-points, bands at 4 k-points): 3.8 min on 16 vCPUs (Intel Xeon).", "Our DFT code, r²SCAN single point with band energies (10 atoms, 4×4×4 k-mesh, bands at 4 k-points): 19 s on 4 vCPUs (Intel Xeon).", "Our DFT code, r²SCAN DFPT Γ-point phonons, permittivity and Born charges with their ground state (10 atoms, 80 k-points, 7×7×7 k-mesh for the density and further k-points of its own for the field's response): 6.0 min on 16 vCPUs (Intel Xeon).", "pydefect, finite-size charge corrections, 7 runs: 1 to 3 s each on 4 vCPUs, summing to 14 s.", "Its runs, timed or not, include those on the perfect crystal, and any on an element, but not those behind its hull of competing phases."]}}